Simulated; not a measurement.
{"formula": "Y2AgF7", "space_group": "R-3m", "property": "spin–orbit splittings at the band edges", "method": {"name": "r²SCAN with spin–orbit coupling", "program": "dft", "known_error": "In our tests on 11 semiconductors with no atom heavier than tellurium, r²SCAN's split-off energies were typically 5% under the measured ones (in Carrier and Wei, arXiv:cond-mat/0403409), while its gaps are usually too narrow, and its spin splittings have had only one test against measurement (Sakano et al., arXiv:1205.3005)."}, "notes": ["The bands, and so the gap, were made self-consistent with spin–orbit coupling, with no atom moved.", "The crystal has an inversion, which with time reversal keeps every level twofold, so no band's spins are split.", "Coordinates of k are in the reciprocal axes of the conventional cell.", "The remaining notes are on the crystal's structure and ground state.", "r²SCAN puts Cu's and Ag's filled d levels too high, so such a compound's gap is typically 1 to 2 eV too narrow, and can close."], "values": {"r²SCAN_gap_without_the_coupling_eV": 3.13, "r²SCAN_gap_with_the_coupling_eV": 2.99, "valence_top_at": "zone-boundary point k = (0, 0, 1.5)", "conduction_bottom_at": "Γ", "valence_spin_splitting_meV": 0, "valence_spin_splitting_coefficient_α_eV_Å": 0, "conduction_spin_splitting_meV": 0, "conduction_spin_splitting_coefficient_α_eV_Å": 0}, "structure": {"cell": {"a": 3.937, "c": 32.615}, "sites": [["Ag", "3a", 0, 0, 0], ["Y", "6c", 0, 0, 0.4331], ["F", "3b", 0, 0, 0.5], ["F", "6c", 0, 0, 0.0848], ["F", "6c", 0, 0, 0.2194], ["F", "6c", 0, 0, 0.3672]], "relaxed_in": "r²SCAN", "starting_structure": "a calculated one, made by putting other elements into a structure from the Materials Project or the Crystallography Open Database and relaxing it with the learned potential PET-OMat"}, "ground_state": {"method": "r²SCAN", "program": "dft", "energy_above_hull_meV_per_atom": 64, "magnetic_order": "none"}, "notes_on_the_results": {"notes": ["Without the coupling, neither edge is a threefold level that lies clear of the other bands, so no split-off energy is given."]}, "run_times": {"this_property": ["r²SCAN+SOC single point with band energies (10 atoms, 100 k-points, with a search for the band edges over many further k-points): 9 s on 16 vCPUs (AMD EPYC)."]}}